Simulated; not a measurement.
{"formula": "CdS", "space_group": "Fm-3m", "property": "point defect", "of": {"defect": "In on Cd's site"}, "method": {"name": "HSE06 supercell at one k-point, with the atoms held where r²SCAN left them after a search in PBEsol, and corrected for its size", "program": "VASP 6.6.1, with our DFT code for the band gap and the permittivities, and pydefect 0.10.1 for the correction"}, "notes": ["Charges from +1 to −1 were calculated, in a supercell of 54 atoms whose images lie 11.6 Å apart. There, at one mean-value k-point, away from Γ, VASP relaxed nine defect structures with PBEsol, and then, with r²SCAN, the best at each charge that the defect held. A relaxation stops, often at its first step in the second functional, once it is predicted to gain under 4 meV more in the first or 8 meV in the second, and that gain is counted. One that runs out of steps may have up to 50 meV left. The size correction (after Kumagai and Oba) uses a static permittivity of 29.", "Only the nearest neighbours are listed, so longer bonds may be left out.", "A shallow level's depth isn't the hybrid's own, since the model takes its mass and permittivity from the study in r²SCAN.", "The remaining notes are on the crystal's structure and ground state.", "A real form can lie above another if it is made at high pressure or temperature. DFT can also misrank two forms, as r²SCAN puts rutile above anatase, and hcp Co above bcc."], "caution": "Some of these results are doubtful; see the notes after them.", "values": {"host_band_gap_eV": 1.24, "stable_charges": [1, 0], "transition_levels": [{"charges": "+1/0", "above_valence_band_eV": 1.24, "below_conduction_band_eV": 0.0, "kind": "shallow donor"}]}, "measured": ["Measured on CdS (P63mc): defect level below the conduction band 0.03 eV (for In, donor, Cd site).", "Measured on CdS (P63mc): defect level below the conduction band 0.03 eV (for In, donor).", "Measured on CdS (P63mc): defect level below the conduction band 34 meV, or 0.034 eV (for In, donor, cation site).", "Measured on CdS (P63mc): defect level below the conduction band 33.8 meV (for In, donor).", "Measured on CdS (P63mc): defect level below the conduction band 0.03 eV (for In, donor, on Cd site).", "Measured on CdS (P63mc): defect level below the conduction band 33.8 meV (for In, donor, Cd site)."], "structure": {"cell": {"a": 5.453}, "sites": [["Cd", "4a", 0, 0, 0], ["S", "4b", 0.5, 0.5, 0.5]], "relaxed_in": "r²SCAN", "starting_structure": "a calculated one from the Materials Project"}, "ground_state": {"method": "r²SCAN", "program": "our DFT code", "energy_above_hull_meV_per_atom": 80, "magnetic_order": "none"}, "notes_on_the_results": {"notes": ["VASP then ran HSE06 on two of the defect's structures and on the perfect cell, with the atoms held. Those are the states that were stable in r²SCAN or might become so, and the hybrid hasn't tested any other charge. The valence-band top is the perfect cell's highest level, moved by r²SCAN's step from its k-point to the true top, and the gap of 1.2 eV is HSE06's by our DFT code.", "As the Fermi level rises through the gap, the defect's charge goes from +1 to 0. (+1/0) is shallow: no deeper state of its electron was found, and a hydrogen-like model with a calculated band mass of 0.23 free-electron masses binds it by under 0.01 eV. No negative state was found to be stable in the gap.", "Counting from the valence-band top, the study from r²SCAN's energies, in the same gap, has (+1/0) shallow, under 0.01 eV from the conduction-band bottom by a hydrogen-like model.", "At a charge of +1, it has 6 S at 2.65 Å, where Cd had 6 S at 2.73 Å.", "At a charge of −1 the extra electrons spread widely from each of the search's usual starting structures that settled in PBEsol, whose conduction band lies too low. So three distorted starting structures were relaxed again at a k-point where that band lies 0.35 eV higher. None gave a settled structure with those electrons localised in the gap. A DX centre isn't ruled out.", "The remaining notes are on the crystal's structure and ground state.", "The crystal lies 80 meV per atom above another structure of this formula, a measured one (COD 1011054) in space group P6_3mc.", "At its size, the gap in r²SCAN is typically 20 to 40% too narrow, by our tests, and can be under half the real one."], "on_the_method": {"known_error": "Twenty donors' levels were 0.13 eV from measured ones on average, but the eight deeper than 0.1 eV were 0.3 off and the worst 1.2."}}, "run_times": {"this_property": ["Our DFT code, r²SCAN single point (2 atoms, 6×6×6 k-mesh): 4 s on 4 vCPUs (Intel Xeon Platinum 8259CL).", "Our DFT code, HSE06 single point with band energies (2 atoms, 7×7×7 k-mesh, bands at 3 k-points): 32 s on 16 vCPUs (AMD EPYC).", "Our DFT code, r²SCAN single point with band energies (2 atoms, 432 k-points, bands at 4 k-points): 4 s on 4 vCPUs (AMD EPYC).", "Our DFT code, r²SCAN DFPT Γ-point phonons, permittivity and Born charges with their ground state (2 atoms, 7×7×7 k-mesh, further k-points of its own for the field's response): 11 s on 4 vCPUs (AMD EPYC).", "pydefect, finite-size charge corrections, 10 runs: 2 to 3 s each on 4 vCPUs (AMD EPYC), summing to 26 s.", "Its runs, timed or not, include those on the perfect crystal, and the semilocal search for the defect's structures."]}}